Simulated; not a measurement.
{"formula": "ZnHf3N2", "space_group": "P6_3/mmc", "property": "Bader charges", "method": {"name": "r²SCAN, with Bader's analysis of the density", "program": "our DFT code", "known_error": "In our tests on over 100 crystals, our DFT code's and VASP's mean charges of an element differed by 0.01 e in the median, and by about 0.3 e at most, in perchlorates, where our DFT code's match a calculation with all the electrons."}, "notes": ["Sites are numbered by element in the order of the structure's list, and are given only where an element's atoms differ by 0.05 e or more.", "A Bader charge is not an oxidation state: in a salt it's usually smaller, and in an alloy it also counts how the atoms share the space.", "Our own script averages the atoms' charges, and gives any maximum of the density on a bond between two like atoms of a non-metal or metalloid to those atoms.", "Electrons between the atoms, as in an electride, count as an atom's unless the density has a maximum there.", "The values leave out spin–orbit coupling."], "structure": {"cell": {"a": 3.212, "c": 19.018}, "sites": [["Zn", "2b", 0, 0, 0.25], ["Hf", "2a", 0, 0, 0], ["Hf", "4f", "1/3", "2/3", 0.135], ["N", "4f", "1/3", "2/3", 0.5686]], "relaxed_in": "r²SCAN", "starting_structure": "a calculated one from the Open Quantum Materials Database"}, "values": {"mean_charges_e": {"Zn": -1.14, "Hf": 1.72, "N": -2.0}, "charges_of_unlike_sites_e": {"Hf1": 2.02, "Hf2": 1.56}, "mean_basin_volumes_Å3": {"Zn": 21.6, "Hf": 13.1, "N": 12.0}}, "ground_state": {"method": "r²SCAN", "program": "our DFT code", "energy_above_hull_meV_per_atom": 104, "magnetic_order": "none"}, "run_times": {"this_property": ["Our DFT code, r²SCAN single point with Bader charges (12 atoms, 675 k-points): 37 s on 4 vCPUs (AMD EPYC)."]}}